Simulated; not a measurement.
{"reaction": "Ca(dmae)2 → Ca(dmae) + dmae", "what": "Loss of dmae from bis(2-dimethylaminoethoxo)calcium as a radical, in the gas", "ligands": {"dmae": "2-dimethylaminoethoxo"}, "about": "Each species is calculated as one uncharged molecule in vacuum, in its lowest form found, whatever its form in a real solid, liquid or vapour. Molecules are chosen to fill series, and some have never been made.", "series": ["Loss of dmae from M(dmae)2 as a radical, in the gas", "Loss of X from CaX2 as a radical, in the gas"], "method": {"program": "The DFT code, in Gaussian basis sets, with all electrons and scalar relativity (X2C).", "structures": "Shapes, conformers and spins were searched with the learned potential OrbMol-v2. The lowest few of each spin were then relaxed in PBE0-D3(BJ), which also gave the harmonic vibrations. That used x2c-TZVPPall on C and H, and the energies' basis on other atoms.", "energies": "Single points on those structures, each with a search for lower electronic states, in x2c-TZVPPall (quadruple zeta from K on) with added diffuse functions, and with no counterpoise correction. Open shells are unrestricted, and so is a singlet where that lowers it. Each species has the spin that is lowest in ωB97M-V, which is the main method. ωB97M(2) is a double hybrid.", "CCSD(T)": "On restricted Hartree–Fock orbitals, in x2c-TZVPPall, plus MP2's change on going to x2c-QZVPPall with added diffuse functions. Hf to Hg instead have cc-pwCVTZ-PP and cc-pwCVQZ-PP, with core potentials. The valence is correlated, with any shells just under it, and the rest is frozen. It isn't extrapolated to a complete basis.", "thermal_terms": "An ideal gas at 1 bar, of rigid rotors with PBE0-D3(BJ)'s unscaled harmonic vibrations. The entropy of modes under about 100 cm⁻¹ is damped by Grimme's formula. Only one conformer counts, so entropies and free energies of floppy molecules are rough. All the methods share these terms, and the spin–orbit shift.", "charges_and_bond_orders": "Intrinsic charges and spin populations come from the DFT code's own form of intrinsic atomic orbitals, and bond orders are Wiberg–Mayer indices in similar orbitals.", "spin_orbit_coupling": "Only degenerate radicals' first-order lowering is counted, from their PBE0 orbitals, or for a free atom from the DFT code's built-in PBE atom."}, "check_against_measurements": "This reaction counts as unchecked, as the check had too few cases like it. On 36 measured main-group bond enthalpies (nearly all to H, halogens or alkyls, and none of them to Ga or In), ωB97M-V is off by a mean of 10 kJ/mol (3.1%), and passes the marks that were set beforehand.", "check_of_the_search": "Of 139 random reactions that were searched again, with 2.5 times the effort and other random starts, 0 of 263 species and 2 of 32 saddles came out over 4 kJ/mol lower. The largest fall in a barrier was 41 kJ/mol (13%). The reaction enthalpies moved by a mean of 0.1 kJ/mol (0.04%). That leaves out 1 whose repeat hadn't ended.", "products_less_reactants": {"enthalpy_at_298_K_kJ_per_mol": {"ωB97M-V": 463.8, "PBE0-D3(BJ)": 427.2, "r²SCAN-D4": 413.8, "ωB97M(2)": 452.3, "CCSD(T)": 473.3}, "agreement": "The 5 values agree on its sign. They span 60 kJ/mol, or 13% of ωB97M-V's.", "its_parts_kJ_per_mol": {"ωB97M-V electronic energy": 471.6, "spin–orbit shift": 0.0, "PBE0-D3(BJ) zero-point energy": -7.1, "heating to 298 K": -0.7}, "PBE0-D3(BJ)_entropy_at_298_K_J_per_mol_K": 201, "ωB97M-V_Gibbs_energy_at_1_bar_kJ_per_mol": {"298 K": 404, "500 K": 360, "700 K": 316}, "D3(BJ)_dispersion's_part_of_PBE0's_value_kJ_per_mol": 18.0}, "the_broken_bond_in_PBE0-D3(BJ)": {"ligand": "dmae", "binds": "by 2 of its 2 possible donor atoms", "distances_Å": {"Ca–O": 2.128, "Ca–N": 2.527}, "sum_of_those_bonds'_orders": 0.38, "ligand's_intrinsic_charge_e": -0.91, "ligand's_Bader_charge_e": -0.8, "electronic_energy_to_part_the_unrelaxed_fragments_kJ_per_mol": 473, "their_relaxation_afterwards_kJ_per_mol": {"the rest": -4, "the ligand": -34}}, "ceilings_on_the_rate": {"method": "A rough ceiling, as no path was searched: the equilibrium constant, times the rate at which the two products would rejoin if every collision of hard spheres 5 Å across did so, and at most kT/h. A barrier to rejoining, a change of spin or the need to line up makes the real rate lower, perhaps by powers of ten. It's the forward rate alone, in the high-pressure limit, so a small molecule at a reactor's pressure can be far slower, and a surface far faster. The rates aren't checked against measurements, and an error of 10 kJ/mol changes one 8-fold at 300 °C. The methods share their entropies, whose error can be tenfold too, and isn't in the spread.", "200 °C": {"log10_of_the_rate_per_s": {"ωB97M-V": -30.7, "PBE0-D3(BJ)": -26.6, "r²SCAN-D4": -25.2, "ωB97M(2)": -29.4, "CCSD(T)": -31.7}, "spread_across_methods_in_powers_of_ten": 6.6, "in_ωB97M-V": {"set_by": "the products' parting", "ΔH_kJ_per_mol": 462, "log10_of_the_prefactor_of_exp(−ΔH/RT)_per_s": 20.3}}, "300 °C": {"log10_of_the_rate_per_s": {"ωB97M-V": -21.7, "PBE0-D3(BJ)": -18.3, "r²SCAN-D4": -17.1, "ωB97M(2)": -20.6, "CCSD(T)": -22.5}, "spread_across_methods_in_powers_of_ten": 5.4, "in_ωB97M-V": {"set_by": "the products' parting", "ΔH_kJ_per_mol": 461, "log10_of_the_prefactor_of_exp(−ΔH/RT)_per_s": 20.3}}, "400 °C": {"log10_of_the_rate_per_s": {"ωB97M-V": -15.3, "PBE0-D3(BJ)": -12.5, "r²SCAN-D4": -11.5, "ωB97M(2)": -14.5, "CCSD(T)": -16.1}, "spread_across_methods_in_powers_of_ten": 4.6, "in_ωB97M-V": {"set_by": "the products' parting", "ΔH_kJ_per_mol": 459, "log10_of_the_prefactor_of_exp(−ΔH/RT)_per_s": 20.3}}}, "species": [{"species": "Ca(dmae)2", "name": "bis(2-dimethylaminoethoxo)calcium", "formula": "C8H20CaN2O2", "spin": "singlet", "starts_relaxed": {"by the learned potential": 32, "by DFT, until clearly higher": 3}, "in_PBE0-D3(BJ)": {"bonds_to_the_centre": [{"ligand": "dmae", "count": 2, "binds": "by 2 of its 2 possible donor atoms", "distances_Å": {"Ca–O": 2.127, "Ca–N": 2.52}, "sum_of_those_bonds'_orders": 0.38, "ligand's_intrinsic_charge_e": -0.91}], "angles_degrees": {"N–Ca–N": [111], "N–Ca–O": [74, 119, 126], "O–Ca–O": [152]}, "centre's_charge_e": {"intrinsic": 1.81, "Bader": 1.6}, "dipole_moment_D": 4.69, "highest_filled_level_eV": -5.81, "orbital_gap_eV": 5.32, "zero_point_energy_kJ_per_mol": 752.8, "entropy_at_298_K_J_per_mol_K": 541, "strongest_harmonic_infrared_bands_[cm⁻¹,km/mol]": [[488, 289], [1168, 328], [2888, 254], [2911, 234], [2988, 259]], "atoms_Å": "Ca 0.000 0.000 0.000; O -0.327 0.398 -2.064; C -1.428 -0.073 -2.719; C -2.071 -1.254 -1.986; N -2.251 -0.989 -0.551; C -2.696 -2.184 0.144; C -3.191 0.100 -0.323; H -2.199 0.710 -2.865; H -1.204 -0.436 -3.740; H -1.403 -2.119 -2.064; H -3.033 -1.535 -2.449; H -1.984 -2.995 -0.019; H -2.765 -1.990 1.216; H -3.682 -2.523 -0.208; H -3.284 0.287 0.748; H -2.834 1.009 -0.808; H -4.188 -0.132 -0.723; O 0.409 0.613 1.996; C 1.127 -0.177 2.848; C 1.173 -1.635 2.382; N 1.538 -1.760 0.961; C 2.888 -1.273 0.715; C 1.417 -3.138 0.519; H 0.709 -0.202 3.872; H 2.167 0.181 2.980; H 1.861 -2.230 3.006; H 0.173 -2.070 2.488; H 3.126 -1.369 -0.346; H 2.965 -0.223 1.000; H 3.636 -1.838 1.288; H 1.632 -3.211 -0.549; H 2.108 -3.805 1.056; H 0.401 -3.496 0.695"}}, {"species": "Ca(dmae)", "name": "(2-dimethylaminoethoxo)calcium", "formula": "C4H10CaNO", "spin": "doublet", "⟨S²⟩_in_ωB97M-V": 0.75, "starts_relaxed": {"by the learned potential": 24, "by DFT, until clearly higher": 1}, "in_PBE0-D3(BJ)": {"bonds_to_the_centre": [{"ligand": "dmae", "count": 1, "binds": "by 2 of its 2 possible donor atoms", "distances_Å": {"Ca–O": 2.039, "Ca–N": 2.54}, "sum_of_those_bonds'_orders": 0.44, "ligand's_intrinsic_charge_e": -0.96}], "angles_degrees": {"N–Ca–O": [73]}, "centre's_charge_e": {"intrinsic": 0.96, "Bader": 0.81}, "centre's_intrinsic_spin_population": 0.93, "dipole_moment_D": 3.71, "highest_filled_level_eV": -3.39, "orbital_gap_eV": 2.11, "zero_point_energy_kJ_per_mol": 377.4, "entropy_at_298_K_J_per_mol_K": 387, "strongest_harmonic_infrared_bands_[cm⁻¹,km/mol]": [[504, 93], [1168, 158], [2931, 88], [2972, 113], [2992, 152]], "atoms_Å": "Ca 0.000 0.000 0.000; O 1.144 0.773 -1.501; C 2.497 0.997 -1.432; C 2.970 1.019 0.019; N 2.414 -0.107 0.783; C 2.929 -1.380 0.298; C 2.702 0.042 2.200; H 2.788 1.962 -1.880; H 3.067 0.234 -1.991; H 2.603 1.935 0.494; H 4.070 1.027 0.086; H 2.667 -1.518 -0.751; H 2.493 -2.197 0.877; H 4.023 -1.437 0.392; H 3.783 0.036 2.400; H 2.243 -0.774 2.762; H 2.291 0.985 2.565"}}, {"species": "dmae", "name": "2-dimethylaminoethoxyl radical", "formula": "C4H10NO", "smiles": "CN(C)CC[O]", "spin": "doublet", "⟨S²⟩_in_ωB97M-V": 0.758}], "run_times": ["search over shapes, conformers and spins, with the learned potential OrbMol-v2, 3 runs (16 to 33 atoms): 45 to 197 s each on 4 vCPUs (AMD EPYC).", "PBE0-D3(BJ) relaxations and vibrations, in the DFT code (33 atoms): 446 s on 16 vCPUs (AMD EPYC).", "single points in four functionals, with PBE0's charges and bond orders, in the DFT code (33 atoms): 161 s on 16 vCPUs (AMD EPYC).", "PBE0-D3(BJ) relaxations and vibrations, in the DFT code (17 atoms): 217 s on 8 vCPUs (AMD EPYC).", "single points in four functionals, with PBE0's charges and bond orders, in the DFT code (17 atoms): 317 s on 8 vCPUs (AMD EPYC).", "PBE0-D3(BJ) relaxations and vibrations, in the DFT code (16 atoms): 90 s on 4 vCPUs (AMD EPYC).", "single points in four functionals, with PBE0's charges and bond orders, in the DFT code (16 atoms): 119 s on 4 vCPUs (AMD EPYC).", "CCSD(T) in a triple-zeta basis, and MP2 in a quadruple-zeta one, in the DFT code (33 atoms): 50 s on one H200.", "CCSD(T) in a triple-zeta basis, and MP2 in a quadruple-zeta one, in the DFT code, 2 runs (16 to 17 atoms): 837 to 1,267 s each on 16 vCPUs (AMD EPYC).", "PBE0-D3(BJ) single points of the two unrelaxed fragments, in the DFT code (17 atoms): 24 s on 8 vCPUs (AMD EPYC)."]}